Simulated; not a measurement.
{"formula": "WMnB", "space_group": "Pnma", "property": "surface energy and work function", "of": {"face": "(2 1 0)", "termination": "B, with W at 0.20 Å beneath it as cut"}, "method": {"name": "r²SCAN on a slab", "program": "dft", "known_error": "In our r²SCAN tests on four faces of Fe and Ni, work functions were 0.25 to 1.0 eV too low, and Fe's mean surface energy matched measurement; other magnets' are untested."}, "notes": ["The slab was started in the crystal's magnetic order, and no other was tried at the face.", "The surface stress is rough: in our test on one face of a metal, it went from 0.8 to 1.9 N/m with the mesh and the thickness.", "The moments are sizes, for each element's outermost atoms, however deep those lie. Each is within a sphere whose radius is about 0.4 of its atom's shortest bond, so a change in that bond at the face changes the value by that alone.", "The slab is bare and stoichiometric. A learned potential (PET-OMat) chose its cut and starting positions, from which r²SCAN relaxed it. A reconstruction may have been missed, and no other thickness was tried.", "The values leave out spin–orbit coupling.", "The remaining notes are on the crystal's structure and ground state.", "r²SCAN can give a metal moments that are too large, or that the real one lacks, and can choose the wrong order."], "caution": "The crystal's structure or ground state is in some doubt; see the notes after the results.", "values": {"surface_energy_J_per_m2": 3.14, "work_function_eV": 4.83, "tensile_surface_stress_averaged_over_directions_N_per_m": 1.8, "outer_atoms_move_out_from_slab_middle_A": {"B": -0.1}, "moment_within_spheres_of_topmost_atoms_μB": {"Mn": 3.14}, "their_moment_within_spheres_in_the_crystal_μB": {"Mn": 1.92}}, "structure": {"cell": {"a": 5.826, "b": 3.157, "c": 6.937}, "sites": [["W", "4c", 0.0313, 0.25, 0.1727], ["Mn", "4c", 0.1418, 0.25, 0.5582], ["B", "4c", 0.2646, 0.25, 0.8648]], "relaxed_in": "r²SCAN", "starting_structure": "a calculated one from the Alexandria database", "slab": {"atoms": 60, "thickness_A": 10.7, "surface_cell": {"a": 6.94, "b": 8.59, "gamma": 90.0}}}, "ground_state": {"method": "r²SCAN", "program": "dft", "energy_above_hull_meV_per_atom": 4, "magnetic_order": "ferromagnetic"}, "notes_on_the_results": {"notes": ["The cut breaks 20.1 W–Mn (2.60 to 2.78 Å), 16.8 W–W (2.89 to 3.16 Å), 13.4 Mn–B (2.14 to 2.26 Å), 13.4 W–B (2.35 to 2.38 Å) and 3.4 Mn–Mn (2.42 Å) bonds per nm², for the two new faces together.", "The remaining notes are on the crystal's structure and ground state.", "Learned potentials relaxed some other structures of this formula and put them higher, and DFT didn't calculate them, so one may still be lower."]}, "run_times": {"this_property": ["The learned potential PET-OMat, first guess at the structure, which DFT may not use (12 atoms): 10 s on 4 vCPUs (AMD EPYC).", "The learned potential PET-OMat, screening and relaxations of candidate slabs, 3 runs (at most 96 atoms): from 38 s (1 face) to 2.7 min (14 faces) on 16 vCPUs (AMD EPYC), summing to 4.9 min.", "r²SCAN relaxation in a fixed cell, 3 runs (spin-polarised, cell with vacuum): from 60 s (24 atoms, 72 k-points, 6 steps) to 7.2 min (60 atoms, 30 k-points, 7 steps) on 16 vCPUs (Intel Xeon), summing to 9.4 min.", "r²SCAN single point, 6 runs (spin-polarised): from 34 s (12 atoms, 1,800 k-points) to 3.8 min (60 atoms, 56 k-points, cell with vacuum) on 16 vCPUs (Intel Xeon), summing to 10 min.", "Together these used 6.5 vCPU-hours.", "These runs were for 3 cuts of its faces together."]}}